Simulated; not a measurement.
{"formula": "La2MnPd4Ge3", "space_group": "P-4m2", "property": "altermagnetism and spin splitting", "method": {"name": "r²SCAN", "program": "dft", "known_error": "Its classing of a given order agreed with a second analysis for all 137 antiferromagnets in our tests, so it is as sure as the calculated order and structure."}, "notes": ["In the calculated order, spins are opposed in all of the Mn–Mn pairs at 4.37 Å and in none at 6.18 Å. The real crystal's pattern can be another.", "The remaining notes are on the crystal's structure and ground state.", "r²SCAN can give a metal moments that are too large, or that the real one lacks, and can choose the wrong order."], "structure": {"cell": {"a": 4.368, "c": 10.249}, "sites": [["La", "2g", 0, 0.5, 0.2534], ["Mn", "1a", 0, 0, 0], ["Pd", "1c", 0.5, 0.5, 0.5], ["Pd", "1d", 0, 0, 0.5], ["Pd", "2g", 0, 0.5, 0.8697], ["Ge", "1b", 0.5, 0.5, 0], ["Ge", "2g", 0, 0.5, 0.6271]], "relaxed_in": "r²SCAN", "starting_structure": "a calculated one from the Alexandria database"}, "values": {"is_altermagnet": false, "largest_spin_moment_within_a_sphere_μB": 4.05}, "ground_state": {"method": "r²SCAN", "program": "dft", "energy_above_hull_meV_per_atom": 40, "magnetic_order": "antiferromagnetic"}, "notes_on_the_results": {"notes": ["It isn't an altermagnet, since a translation takes one spin's atoms to the other's, which makes the two spins' bands the same at every k-point. None of the orders that were searched is one."]}}